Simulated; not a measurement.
{"formula": "TaV2Ga", "space_group": "P4/mmm", "property": "Bader charges", "method": {"name": "r²SCAN, with Bader's analysis of the density", "program": "our DFT code", "known_error": "In our tests on over 100 crystals, our DFT code's and VASP's mean charges of an element differed by 0.01 e in the median, and by about 0.3 e at most, in perchlorates, where our DFT code's match a calculation with all the electrons."}, "notes": ["A Bader charge is not an oxidation state: in a salt it's usually smaller, and in an alloy it also counts how the atoms share the space.", "Our own script averages the atoms' charges, and gives any maximum of the density on a bond between two like atoms of a non-metal or metalloid to those atoms.", "Electrons between the atoms, as in an electride, count as an atom's unless the density has a maximum there.", "The values leave out spin–orbit coupling.", "The remaining notes are on the crystal's structure and ground state.", "r²SCAN can give a metal moments that are too large, or that the real one lacks, and can choose the wrong order.", "r²SCAN's large moments on V made several metals' volumes over 5% too large in our tests."], "values": {"mean_charges_e": {"Ta": -0.13, "V": 0.49, "Ga": -0.86}, "mean_basin_volumes_Å3": {"Ta": 18.6, "V": 12.3, "Ga": 17.4}}, "structure": {"cell": {"a": 4.271, "c": 3.327}, "sites": [["Ta", "1a", 0, 0, 0], ["V", "2e", 0, 0.5, 0.5], ["Ga", "1c", 0.5, 0.5, 0]], "relaxed_in": "r²SCAN", "starting_structure": "a calculated one from the Alexandria database"}, "ground_state": {"method": "r²SCAN", "program": "our DFT code", "energy_above_hull_meV_per_atom": 42, "magnetic_order": "antiferromagnetic"}, "run_times": {"this_property": ["Our DFT code, r²SCAN single point with Bader charges (8 atoms, 720 k-points, spin-polarised): 2.1 min on 4 vCPUs (Intel Xeon)."]}}